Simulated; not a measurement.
{"formula": "Sc3Ni4As4", "space_group": "Pm", "property": "orbital make-up of the electronic states", "method": {"name": "r²SCAN, with Löwdin's projections of the states", "program": "our DFT code", "known_error": "In our tests on 61 crystals, our DFT code and VASP agreed within 0.05 eV on a centre and 1 point on a share nine times in ten, but another choice of orbitals often changes a share by 10 to 60% of itself, and typically moves a centre by 0.1 eV, or by 0.3 for an early metal's d and 0.7 for a metal's p."}, "notes": ["Our DFT code projects the states on free atoms' orbitals, made orthogonal by Löwdin's method, and our own script averages over energy, so counts and shares are approximate.", "A shell's centre is the mean energy of the middle 80% of its filled states, over all its element's atoms, and its marks are the means around their 10% and 90% points. Its count includes its share of the bonds, so a formally empty shell has one too.", "Energies are from the Fermi level, and states are counted down to −12 eV, or −17 for Sc 3d, As 4s and As 4p. A shell may have gaps between its marks, so its centre is a mean and needn't be a level. Weight in a distant band can pull a mark far out, and the centre too.", "Densities of states are of both spins, and are converged to about 5%, except beside narrow peaks and in dips. Those at the Fermi level are averaged over about 0.1 eV, so beside a steep edge they take in its tail.", "The rest of the states lies in shells that aren't named, such as most elements' outer s, or in no orbital, as between the atoms. Most metals' empty p shells aren't projected on, so their neighbours' counts and shares take in part of that weight.", "The d shell of Sc is wide enough to take in part of the neighbours' states, so its weight in the filled states and at the Fermi level can be too high."], "caution": "The crystal's structure or ground state is in some doubt; see the notes after the results.", "structure": {"cell": {"a": 6.42, "b": 3.909, "c": 7.019, "beta": 92.24}, "sites": [["Sc", "1a", 0, 0, 0], ["Sc", "1a", 0.496, 0, 0.8614], ["Sc", "1b", 0.5135, 0.5, 0.4675], ["Ni", "1a", 0.3621, 0, 0.2356], ["Ni", "1a", 0.8592, 0, 0.612], ["Ni", "1b", 0.168, 0.5, 0.7334], ["Ni", "1b", 0.6761, 0.5, 0.1028], ["As", "1a", 0.2181, 0, 0.5464], ["As", "1a", 0.7398, 0, 0.2891], ["As", "1b", 0.2921, 0.5, 0.0656], ["As", "1b", 0.7886, 0.5, 0.7832]], "relaxed_in": "r²SCAN", "starting_structure": "a calculated one from the Open Quantum Materials Database"}, "values": {"filled_shells": {"Sc 3d": {"electrons_per_atom": 1.9, "centre_eV": -2.48, "lower_mark_eV": null, "upper_mark_eV": -0.3}, "Ni 3d": {"electrons_per_atom": 8.9, "centre_eV": -1.99, "lower_mark_eV": -3.8, "upper_mark_eV": -0.8}, "As 4s": {"electrons_per_atom": 1.6, "centre_eV": -11.81, "lower_mark_eV": -12.6, "upper_mark_eV": -8.7}, "As 4p": {"electrons_per_atom": 4.0, "centre_eV": -3.96, "lower_mark_eV": -5.9, "upper_mark_eV": -1.0}}, "states_at_the_fermi_level_per_eV_per_atom": 0.63, "mean_states_per_eV_per_atom_in_ranges_from_the_fermi_level": {"−1.5 to 0 eV": 0.89, "−0.3 to 0 eV": 0.74, "0 to 0.3 eV": 0.5, "0 to 1.5 eV": 0.39}, "shares_at_the_fermi_level_percent": {"Ni 3d": 46, "Sc 3d": 25, "As 4p": 23, "As 4s": 1, "the rest": 4}, "states_at_the_fermi_level_per_eV_per_atom_of_its_element": {"Sc 3d": 0.58, "Ni 3d": 0.79, "As 4s": 0.022, "As 4p": 0.4}}, "ground_state": {"method": "r²SCAN", "program": "our DFT code", "energy_above_hull_meV_per_atom": 69, "magnetic_order": "none"}, "notes_on_the_results": {"notes": ["Part of Sc 3d lies far down, among the s bands, which pull its lower mark down to −7.5 eV, so that isn't given as a value.", "Within 1.5 eV of the Fermi level the density of states, per eV and atom and averaged over about 0.1 eV, is highest (1.90) at the lower end of that range. Within 1.5 eV of the Fermi level it is lowest (0.11) at +0.75 eV.", "The remaining notes are on the crystal's structure and ground state.", "Another structure of this formula, one from OQMD in space group Immm, lies 53 meV per atom below the crystal."]}, "run_times": {"this_property": ["Our DFT code, r²SCAN single point with density of states (11 atoms, 270 k-points, 1,700-point k-mesh for the density of states): 2.3 min on 16 vCPUs (Intel Xeon)."]}}